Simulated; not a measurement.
{"formula": "Ti4MnPd", "space_group": "P4/mmm", "property": "Bader charges", "method": {"name": "r²SCAN, with Bader's analysis of the density", "program": "our DFT code", "known_error": "In our tests on over 100 crystals, our DFT code's and VASP's mean charges of an element differed by 0.01 e in the median, and by about 0.3 e at most, in perchlorates, where our DFT code's match a calculation with all the electrons."}, "notes": ["Sites are numbered by element in the order of the structure's list, and are given only where an element's atoms differ by 0.05 e or more.", "A Bader charge is not an oxidation state: in a salt it's usually smaller, and in an alloy it also counts how the atoms share the space.", "Our own script averages the atoms' charges, and gives any maximum of the density on a bond between two like atoms of a non-metal or metalloid to those atoms.", "Electrons between the atoms, as in an electride, count as an atom's unless the density has a maximum there.", "The remaining notes are on the crystal's structure and ground state.", "r²SCAN can give a metal moments that are too large, or that the real one lacks, and can choose the wrong order."], "values": {"mean_charges_e": {"Ti": 0.67, "Mn": -1.14, "Pd": -1.54}, "charges_of_unlike_sites_e": {"Ti1": 0.61, "Ti2": 0.73}, "mean_basin_volumes_Å3": {"Ti": 13.3, "Mn": 18.5, "Pd": 22.0}}, "structure": {"cell": {"a": 3.124, "c": 9.611}, "sites": [["Ti", "2g", 0, 0, 0.3321], ["Ti", "2h", 0.5, 0.5, 0.1542], ["Mn", "1a", 0, 0, 0], ["Pd", "1d", 0.5, 0.5, 0.5]], "relaxed_in": "r²SCAN", "starting_structure": "a calculated one from the Alexandria database"}, "ground_state": {"method": "r²SCAN", "program": "our DFT code", "energy_above_hull_meV_per_atom": 45, "magnetic_order": "antiferromagnetic"}, "run_times": {"this_property": ["Our DFT code, r²SCAN single point with Bader charges (12 atoms, 512 k-points, spin-polarised): 2.5 min on 16 vCPUs (AMD EPYC)."]}}